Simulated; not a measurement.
{"formula": "CaSc2O4", "space_group": "Fd-3m", "property": "point defect", "of": {"defect": "Co on Sc's site"}, "method": {"name": "HSE06 supercell at one k-point, with the atoms held where r²SCAN left them after a search in PBEsol, and corrected for its size", "program": "VASP 6.6.1, with our DFT code for the band gap and the permittivities, and pydefect 0.10.1 for the correction", "known_error": "Twelve levels of V to Ni in five semiconductors, none an oxide or halide, lay 0.2 eV too near the valence band on average and up to 0.75."}, "notes": ["An electron that might trap itself beside it wasn't sought. Only the nearest neighbours are listed, so longer bonds may be left out.", "The remaining notes are on the crystal's structure and ground state.", "The gap in r²SCAN is typically 20 to 30% too narrow, by our tests."], "caution": "Some of these results are doubtful; see the notes after them.", "values": {"host_band_gap_eV": 5.57, "stable_charges": [2, 1, 0, -1, -2], "transition_levels": [{"charges": "+2/+1", "above_valence_band_eV": 0.18, "below_conduction_band_eV": 5.39}, {"charges": "+1/0", "above_valence_band_eV": 1.37, "below_conduction_band_eV": 4.2}, {"charges": "0/-1", "above_valence_band_eV": 2.2, "below_conduction_band_eV": 3.38}, {"charges": "-1/-2", "above_valence_band_eV": 5.3, "below_conduction_band_eV": 0.27}]}, "structure": {"origin_choice": 2, "cell": {"a": 9.068}, "sites": [["Ca", "8a", 0.125, 0.125, 0.125], ["Sc", "16d", 0.5, 0.5, 0.5], ["O", "32e", 0.2662, 0.2662, 0.2662]], "relaxed_in": "r²SCAN", "starting_structure": "a calculated one from the Open Quantum Materials Database"}, "ground_state": {"method": "r²SCAN", "program": "our DFT code", "energy_above_hull_meV_per_atom": 25, "magnetic_order": "none"}, "notes_on_the_results": {"notes": ["Charges from +4 to −2 were calculated, in a supercell of 84 atoms whose images lie 11.1 Å apart. There, at one mean-value k-point, away from Γ, VASP relaxed 35 defect structures with PBEsol, and then, with r²SCAN, the best at each charge that the defect held. A relaxation stops, often at its first step in the second functional, once it is predicted to gain under 4 meV more in the first or 8 meV in the second, and that gain is counted. One that runs out of steps may have up to 50 meV left. The size correction (after Kumagai and Oba) uses a static permittivity of 16.3.", "VASP then ran HSE06 on seven of the defect's structures and on the perfect cell, with the atoms held. Those are the states that were stable in r²SCAN or might become so, with any other spin that lay lowest in PBEsol but that neither of the two could hold, and the hybrid hasn't tested any other charge. The valence-band top is the perfect cell's highest level, moved by r²SCAN's step from its k-point to the true top, and the gap of 5.6 eV is HSE06's by our DFT code.", "As the Fermi level rises through the gap, the defect's charge goes from +2 to +1, then 0, then −1, then −2. (+2/+1) lies 0.18 eV above the valence-band top and 5.39 eV below the conduction-band bottom. (+1/0) lies 1.37 eV above the valence-band top and 4.20 eV below the conduction-band bottom. (0/−1) lies 2.20 eV above the valence-band top and 3.38 eV below the conduction-band bottom. (−1/−2) lies 5.30 eV above the valence-band top and 0.27 eV below the conduction-band bottom.", "Counting from the valence-band top, the study from r²SCAN's energies, in the same gap, has (+2/+1) at 0.78 eV; (+1/0) at 1.79 eV; (0/−1) at 2.86 eV; (−1/−2) at 4.79 eV.", "At a charge of 0, it has 6 O at 1.99 Å, where Sc had 6 O at 2.13 Å. At a charge of −1, with three unpaired electrons and 93% of the atoms' spin on one Co, it has 6 O at 2.16 to 2.19 Å, where Sc had 6 O at 2.13 Å. At a charge of +1, with one unpaired electron and 84% of the atoms' spin on one Co, it has 6 O at 1.94 Å, where Sc had 6 O at 2.13 Å. At a charge of −2, with two unpaired electrons and 93% of the atoms' spin on one Co, it has 6 O at 2.27 Å, where Sc had 6 O at 2.13 Å. At a charge of +2, with two unpaired electrons and 93% of the atoms' spin on one Co, it has 6 O at 1.88 to 1.91 Å, where Sc had 6 O at 2.13 Å.", "In HSE06 some of the charge is in a band at a charge of +4 and +3, so those are left out.", "Where Co has a partly filled d or f shell, its levels are less sure, since its structures and spins come from semilocal functionals, and a hybrid too can misplace such a shell. That near the valence-band top, and at so high a charge, (+2/+1) may not lie in the gap at all, given the error of the correction for the cell's size. That near the conduction-band bottom, and at so high a charge, (−1/−2) may not lie in the gap at all, given the error of the correction for the cell's size.", "HSE06 often makes so wide a gap too narrow, by a few tenths of an eV or, in the widest, by over 2 eV, so levels may lie further from one edge or both than is given, and one just inside the true gap may be missed.", "The remaining notes are on the crystal's structure and ground state.", "The crystal lies 25 meV per atom above another structure of this formula, a measured one (COD 1528585) in space group Pnma."]}, "run_times": {"this_property": ["Our DFT code, r²SCAN single point (14 atoms, 4×4×4 k-mesh): 6 s on 4 vCPUs (Intel Xeon).", "Our DFT code, HSE06 single point with band energies (14 atoms, 3×3×3 k-mesh, bands at 1 k-point): 11 s on 16 vCPUs (Intel Xeon).", "Our DFT code, r²SCAN single point with band energies (14 atoms, 5×5×5 k-mesh, bands at 4 k-points): 6 s on 4 vCPUs (Intel Xeon).", "Our DFT code, r²SCAN DFPT Γ-point phonons, permittivity and Born charges with their ground state (14 atoms, 4×4×4 k-mesh, further k-points of its own for the field's response): 21 s on 16 vCPUs (AMD EPYC).", "pydefect, finite-size charge corrections, 46 runs: 1 to 4 s each on 4 vCPUs, summing to 1.9 min.", "Its runs, timed or not, include those on the perfect crystal, and the semilocal search for the defect's structures."]}}